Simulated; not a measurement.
{"series": "Ions by the loss of Cl from MCl3(SMe2), in the gas", "what_changes": "the central atom, M", "about": "These values are gathered from the members' own records, and the series may have further members that aren't given here. A pair of members is compared in the methods that have both. The methods disagree on it if two put it in opposite orders, each by more than any stated margin, and it's otherwise too close to tell if one is within that margin. Signs are counted likewise. A percentage is null where the mean size is within the margin. Agreement between methods doesn't show that they're right.", "quantities": [{"quantity": "the threshold at 0 K of dissociative attachment, with the electron on what is lost, in eV", "methods_and_checks": ["A threshold is the least energy that an electron has to bring for the parts at rest, with no barrier or resonance calculated, and a negative one means that the step gives out energy. Single points in PySCF, in a triple-zeta basis with diffuse functions (quadruple zeta for CCSD(T)), on ωB97X-D3(BJ) structures, with a shared spin–orbit shift and, unless the value is vertical, zero-point energy. A member may never have been made. Each ion has the lowest form that any start reached. Other isomers weren't searched for, and may lie lower. Thresholds of attachment aren't checked against measurements."], "members": [{"member": "e⁻ + ScCl3(SMe2) → ScCl2(SMe2) + Cl⁻", "ωB97M-V": 1.68, "PBE0-D3(BJ)": 1.77, "r²SCAN-D4": 1.83, "B2GP-PLYP-D3(BJ)": 1.94, "CCSD(T)": 2.01}, {"member": "e⁻ + YCl3(SMe2) → YCl2(SMe2) + Cl⁻", "ωB97M-V": 2.2, "PBE0-D3(BJ)": 2.15, "r²SCAN-D4": 2.13, "B2GP-PLYP-D3(BJ)": 2.25, "CCSD(T)": 2.21}, {"member": "e⁻ + LaCl3(SMe2) → LaCl2(SMe2) + Cl⁻", "ωB97M-V": 2.09, "PBE0-D3(BJ)": 2.0, "r²SCAN-D4": 1.94, "B2GP-PLYP-D3(BJ)": 2.11, "CCSD(T)": 2.02}, {"member": "e⁻ + BCl3(SMe2) → BCl2(SMe2) + Cl⁻", "ωB97M-V": 1.24, "PBE0-D3(BJ)": 1.1, "r²SCAN-D4": 0.96, "B2GP-PLYP-D3(BJ)": 1.19, "CCSD(T)": 1.24}, {"member": "e⁻ + AlCl3(SMe2) → AlCl2(SMe2) + Cl⁻", "ωB97M-V": 1.77, "PBE0-D3(BJ)": 1.61, "r²SCAN-D4": 1.58, "B2GP-PLYP-D3(BJ)": 1.72, "CCSD(T)": 1.74}, {"member": "e⁻ + GaCl3(SMe2) → GaCl2(SMe2) + Cl⁻", "ωB97M-V": 0.81, "PBE0-D3(BJ)": 0.82, "r²SCAN-D4": 0.76, "B2GP-PLYP-D3(BJ)": 0.9, "CCSD(T)": 0.92}, {"member": "e⁻ + SbCl3(SMe2) → SbCl2(SMe2) + Cl⁻", "ωB97M-V": -0.18, "PBE0-D3(BJ)": -0.09, "r²SCAN-D4": -0.12, "B2GP-PLYP-D3(BJ)": -0.11, "CCSD(T)": -0.11}], "agreement": {"margin": 0.05, "all methods": {"on_each_member's_sign": {"agree": 7, "disagree": 0}, "on_each_pair's_order": {"agree": 19, "disagree": 1, "too_close_to_tell": 1}}, "PBE0-D3(BJ) against ωB97M-V": {"on_each_member's_sign": {"agree": 7, "disagree": 0}, "on_each_pair's_order": {"agree": 20, "disagree": 1}, "mean_difference": -0.0357, "mean_absolute_difference_as_percent_of_the_mean_size": 6.3, "mean_absolute_difference_in_changes_between_members_as_percent_of_their_mean_size": 12.8}, "r²SCAN-D4 against ωB97M-V": {"on_each_member's_sign": {"agree": 7, "disagree": 0}, "on_each_pair's_order": {"agree": 20, "disagree": 1}, "mean_difference": -0.0757, "mean_absolute_difference_as_percent_of_the_mean_size": 9.5, "mean_absolute_difference_in_changes_between_members_as_percent_of_their_mean_size": 18.5}, "B2GP-PLYP-D3(BJ) against ωB97M-V": {"on_each_member's_sign": {"agree": 7, "disagree": 0}, "on_each_pair's_order": {"agree": 20, "disagree": 1}, "mean_difference": 0.0557, "mean_absolute_difference_as_percent_of_the_mean_size": 5.9, "mean_absolute_difference_in_changes_between_members_as_percent_of_their_mean_size": 12.3}, "CCSD(T) against ωB97M-V": {"on_each_member's_sign": {"agree": 7, "disagree": 0}, "on_each_pair's_order": {"agree": 19, "disagree": 1, "too_close_to_tell": 1}, "mean_difference": 0.06, "mean_absolute_difference_as_percent_of_the_mean_size": 6.2, "mean_absolute_difference_in_changes_between_members_as_percent_of_their_mean_size": 15.2}}}, {"quantity": "the threshold at 0 K of dissociative ionisation, in eV", "methods_and_checks": ["A threshold is the least energy that an electron has to bring for the parts at rest, with no barrier or resonance calculated, and a negative one means that the step gives out energy. Single points in PySCF, in a triple-zeta basis with diffuse functions (quadruple zeta for CCSD(T)), on ωB97X-D3(BJ) structures, with a shared spin–orbit shift and, unless the value is vertical, zero-point energy. A member may never have been made. Each ion has the lowest form that any start reached. Other isomers weren't searched for, and may lie lower. The check that follows covers only the members that are marked as within it. On 16 measured thresholds of dissociative ionisation (of halomethanes, three hydrides and three carbonyls), ωB97M-V is off by a mean of 0.25 eV (2.1%), which passes the limit of 3% that was set beforehand, as do its trends."], "members": [{"member": "e⁻ + ScCl3(SMe2) → ScCl2(SMe2)⁺ + Cl + 2 e⁻", "ωB97M-V": 11.35, "PBE0-D3(BJ)": 11.26, "r²SCAN-D4": 11.3, "B2GP-PLYP-D3(BJ)": 11.37, "CCSD(T)": 11.43}, {"member": "e⁻ + YCl3(SMe2) → YCl2(SMe2)⁺ + Cl + 2 e⁻", "ωB97M-V": 11.15, "PBE0-D3(BJ)": 11.05, "r²SCAN-D4": 11.08, "B2GP-PLYP-D3(BJ)": 11.15, "CCSD(T)": 11.17}, {"member": "e⁻ + LaCl3(SMe2) → LaCl2(SMe2)⁺ + Cl + 2 e⁻", "ωB97M-V": 10.65, "PBE0-D3(BJ)": 10.56, "r²SCAN-D4": 10.57, "B2GP-PLYP-D3(BJ)": 10.66, "CCSD(T)": 10.62}, {"member": "e⁻ + BCl3(SMe2) → BCl2(SMe2)⁺ + Cl + 2 e⁻", "ωB97M-V": 10.29, "PBE0-D3(BJ)": 10.28, "r²SCAN-D4": 10.26, "B2GP-PLYP-D3(BJ)": 10.2, "CCSD(T)": 10.31}, {"member": "e⁻ + AlCl3(SMe2) → AlCl2(SMe2)⁺ + Cl + 2 e⁻", "ωB97M-V": 11.24, "PBE0-D3(BJ)": 11.2, "r²SCAN-D4": 11.24, "B2GP-PLYP-D3(BJ)": 11.18, "CCSD(T)": 11.25}, {"member": "e⁻ + GaCl3(SMe2) → GaCl2(SMe2)⁺ + Cl + 2 e⁻", "ωB97M-V": 10.87, "PBE0-D3(BJ)": 10.81, "r²SCAN-D4": 10.88, "B2GP-PLYP-D3(BJ)": 10.83, "CCSD(T)": 10.89}, {"member": "e⁻ + SbCl3(SMe2) → SbCl2(SMe2)⁺ + Cl + 2 e⁻", "ωB97M-V": 9.75, "PBE0-D3(BJ)": 9.7, "r²SCAN-D4": 9.75, "B2GP-PLYP-D3(BJ)": 9.66, "CCSD(T)": 9.74}], "agreement": {"margin": 0.05, "all methods": {"on_each_member's_sign": {"agree": 7, "disagree": 0}, "on_each_pair's_order": {"agree": 20, "disagree": 0, "too_close_to_tell": 1}}, "PBE0-D3(BJ) against ωB97M-V": {"on_each_member's_sign": {"agree": 7, "disagree": 0}, "on_each_pair's_order": {"agree": 21, "disagree": 0}, "mean_difference": -0.0629, "mean_absolute_difference_as_percent_of_the_mean_size": 0.6, "mean_absolute_difference_in_changes_between_members_as_percent_of_their_mean_size": 5.7}, "r²SCAN-D4 against ωB97M-V": {"on_each_member's_sign": {"agree": 7, "disagree": 0}, "on_each_pair's_order": {"agree": 21, "disagree": 0}, "mean_difference": -0.0314, "mean_absolute_difference_as_percent_of_the_mean_size": 0.3, "mean_absolute_difference_in_changes_between_members_as_percent_of_their_mean_size": 6.4}, "B2GP-PLYP-D3(BJ) against ωB97M-V": {"on_each_member's_sign": {"agree": 7, "disagree": 0}, "on_each_pair's_order": {"agree": 20, "disagree": 0, "too_close_to_tell": 1}, "mean_difference": -0.0357, "mean_absolute_difference_as_percent_of_the_mean_size": 0.4, "mean_absolute_difference_in_changes_between_members_as_percent_of_their_mean_size": 8.2}, "CCSD(T) against ωB97M-V": {"on_each_member's_sign": {"agree": 7, "disagree": 0}, "on_each_pair's_order": {"agree": 21, "disagree": 0}, "mean_difference": 0.0157, "mean_absolute_difference_as_percent_of_the_mean_size": 0.3, "mean_absolute_difference_in_changes_between_members_as_percent_of_their_mean_size": 5.6}}}, {"quantity": "the threshold at 0 K of dissociative attachment, with the electron on what remains, in eV", "methods_and_checks": ["A threshold is the least energy that an electron has to bring for the parts at rest, with no barrier or resonance calculated, and a negative one means that the step gives out energy. Single points in PySCF, in a triple-zeta basis with diffuse functions (quadruple zeta for CCSD(T)), on ωB97X-D3(BJ) structures, with a shared spin–orbit shift and, unless the value is vertical, zero-point energy. A member may never have been made. Each ion has the lowest form that any start reached. Other isomers weren't searched for, and may lie lower. Thresholds of attachment aren't checked against measurements."], "members": [{"member": "e⁻ + ScCl3(SMe2) → ScCl2(SMe2)⁻ (rearranged) + Cl", "note": "ScCl2(SMe2)⁻ has 1 stretched or broken C–S bond (3.71 Å) and 1 new Sc–C contact at a bonding distance (2.20 Å). So this value isn't comparable with an intact ion's. That form came from a start with a ligand already split, which anions with most other ligands didn't have.", "ωB97M-V": 1.33, "PBE0-D3(BJ)": 1.45, "r²SCAN-D4": 1.41, "B2GP-PLYP-D3(BJ)": 1.36, "CCSD(T)": 1.26}, {"member": "e⁻ + YCl3(SMe2) → YCl2(SMe2)⁻ (rearranged) + Cl", "note": "YCl2(SMe2)⁻ has 1 stretched or broken C–S bond (3.99 Å) and 1 new Y–C contact at a bonding distance (2.38 Å). So this value isn't comparable with an intact ion's. That form came from a start with a ligand already split, which anions with most other ligands didn't have.", "ωB97M-V": 1.42, "PBE0-D3(BJ)": 1.52, "r²SCAN-D4": 1.46, "B2GP-PLYP-D3(BJ)": 1.42, "CCSD(T)": 1.33}, {"member": "e⁻ + LaCl3(SMe2) → LaCl2(SMe2)⁻ (rearranged) + Cl", "note": "LaCl2(SMe2)⁻ has 1 stretched or broken C–S bond (4.15 Å), 1 new La–C contact at a bonding distance (2.54 Å) and 1 new La–H contact at a bonding distance (2.65 Å). So this value isn't comparable with an intact ion's. That form came from a start with a ligand already split, which anions with most other ligands didn't have.", "ωB97M-V": 1.52, "PBE0-D3(BJ)": 1.61, "r²SCAN-D4": 1.55, "B2GP-PLYP-D3(BJ)": 1.51, "CCSD(T)": 1.42}, {"member": "e⁻ + BCl3(SMe2) → BCl2(SMe2)⁻ (rearranged) + Cl", "note": "BCl2(SMe2)⁻ has 1 stretched or broken C–S bond (2.87 Å) and 1 new B–C contact at a bonding distance (1.60 Å). So this value isn't comparable with an intact ion's. That form came from a start with a ligand already split, which anions with most other ligands didn't have.", "ωB97M-V": 0.17, "PBE0-D3(BJ)": 0.28, "r²SCAN-D4": 0.24, "B2GP-PLYP-D3(BJ)": 0.14, "CCSD(T)": 0.08}, {"member": "e⁻ + AlCl3(SMe2) → AlCl2(SMe2)⁻ (rearranged) + Cl", "note": "AlCl2(SMe2)⁻ has 1 stretched or broken C–S bond (3.49 Å) and 1 new Al–C contact at a bonding distance (1.97 Å). So this value isn't comparable with an intact ion's. That form came from a start with a ligand already split, which anions with most other ligands didn't have.", "ωB97M-V": 0.79, "PBE0-D3(BJ)": 0.88, "r²SCAN-D4": 0.85, "B2GP-PLYP-D3(BJ)": 0.78, "CCSD(T)": 0.72}, {"member": "e⁻ + GaCl3(SMe2) → GaCl2(SMe2)⁻ (rearranged) + Cl", "note": "GaCl2(SMe2)⁻ has 1 stretched or broken C–S bond (3.58 Å) and 1 new Ga–C contact at a bonding distance (1.98 Å). So this value isn't comparable with an intact ion's. That form came from a start with a ligand already split, which anions with most other ligands didn't have.", "ωB97M-V": 0.37, "PBE0-D3(BJ)": 0.48, "r²SCAN-D4": 0.44, "B2GP-PLYP-D3(BJ)": 0.36, "CCSD(T)": 0.29}, {"member": "e⁻ + SbCl3(SMe2) → SbCl2(SMe2)⁻ (rearranged) + Cl", "note": "SbCl2(SMe2)⁻ has 1 stretched or broken C–S bond (3.35 Å) and 1 new Sb–C contact at a bonding distance (2.14 Å). So this value isn't comparable with an intact ion's. That form came from a start with a ligand already split, which anions with most other ligands didn't have.", "ωB97M-V": 0.18, "PBE0-D3(BJ)": 0.26, "r²SCAN-D4": 0.23, "B2GP-PLYP-D3(BJ)": 0.14, "CCSD(T)": 0.13}], "agreement": {"margin": 0.05, "all methods": {"on_each_member's_sign": {"agree": 7, "disagree": 0}, "on_each_pair's_order": {"agree": 19, "disagree": 0, "too_close_to_tell": 2}}, "PBE0-D3(BJ) against ωB97M-V": {"on_each_member's_sign": {"agree": 7, "disagree": 0}, "on_each_pair's_order": {"agree": 20, "disagree": 0, "too_close_to_tell": 1}, "mean_difference": 0.1, "mean_absolute_difference_as_percent_of_the_mean_size": 12.1, "mean_absolute_difference_in_changes_between_members_as_percent_of_their_mean_size": 2.4}, "r²SCAN-D4 against ωB97M-V": {"on_each_member's_sign": {"agree": 7, "disagree": 0}, "on_each_pair's_order": {"agree": 19, "disagree": 0, "too_close_to_tell": 2}, "mean_difference": 0.0571, "mean_absolute_difference_as_percent_of_the_mean_size": 6.9, "mean_absolute_difference_in_changes_between_members_as_percent_of_their_mean_size": 3.1}, "B2GP-PLYP-D3(BJ) against ωB97M-V": {"on_each_member's_sign": {"agree": 7, "disagree": 0}, "on_each_pair's_order": {"agree": 20, "disagree": 0, "too_close_to_tell": 1}, "mean_difference": -0.01, "mean_absolute_difference_as_percent_of_the_mean_size": 2.2, "mean_absolute_difference_in_changes_between_members_as_percent_of_their_mean_size": 3.6}, "CCSD(T) against ωB97M-V": {"on_each_member's_sign": {"agree": 7, "disagree": 0}, "on_each_pair's_order": {"agree": 20, "disagree": 0, "too_close_to_tell": 1}, "mean_difference": -0.0786, "mean_absolute_difference_as_percent_of_the_mean_size": 9.5, "mean_absolute_difference_in_changes_between_members_as_percent_of_their_mean_size": 2.8}}}]}